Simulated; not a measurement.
{"formula": "Cs2Rb2RuO4", "space_group": "C2/m", "property": "orbital make-up of the electronic states", "method": {"name": "r²SCAN, with Löwdin's projections of the states", "program": "our DFT code", "known_error": "In our tests on 61 crystals, our DFT code and VASP agreed within 0.05 eV on a centre and 1 point on a share nine times in ten, but another choice of orbitals often changes a share by 10 to 60% of itself, and typically moves a centre by 0.1 eV, or by 0.3 for an early metal's d and 0.7 for a metal's p."}, "notes": ["Our DFT code projects the states on free atoms' orbitals, made orthogonal by Löwdin's method, and our own script averages over energy, so counts and shares are approximate.", "A shell's centre is the mean energy of the middle 80% of its filled states, over all its element's atoms, and its marks are the means around their 10% and 90% points. Its count includes its share of the bonds, so a formally empty shell has one too.", "What a shell has below the lowest energy that is counted, as in the 2s bands of N, O and F, is left out, so its count can be short.", "Energies are from the valence-band top, and states are counted down to −12 eV, or −17 for Cs 5p and Rb 4p. A shell may have gaps between its marks, so its centre is a mean and needn't be a level. Weight in a distant band can pull a mark far out, and the centre too.", "The shares of the highest filled and the lowest empty state are means over any states that are degenerate with them. Those within 0.3 eV can differ, since a flatter band nearby can outweigh that state.", "The rest of the states lies in shells that aren't named, such as most elements' outer s, or in no orbital, as between the atoms. Most metals' empty p shells aren't projected on, so their neighbours' counts and shares take in part of that weight.", "The empty d shell of Cs isn't projected on, so the other atoms' shares take in part of that weight.", "These states are calculated without spin–orbit coupling, which would split Cs 5p and Rb 4p.", "The remaining notes are on the crystal's structure and ground state.", "r²SCAN can choose the wrong magnetic order, or give one to a crystal that really has none."], "caution": "The crystal's structure or ground state is in some doubt; see the notes after the results.", "values": {"filled_shells": {"Cs 5p": {"electrons_per_atom": 5.9, "centre_eV": -8.72, "lower_mark_eV": -9.2, "upper_mark_eV": -8.1}, "Rb 4p": {"electrons_per_atom": 5.9, "centre_eV": -11.45, "lower_mark_eV": -11.7, "upper_mark_eV": -11.2}, "Ru 4d": {"electrons_per_atom": 6.0, "centre_eV": -3.15, "lower_mark_eV": -5.2, "upper_mark_eV": -0.2}, "O 2p": {"electrons_per_atom": 5.1, "centre_eV": -2.57, "lower_mark_eV": -4.9, "upper_mark_eV": -1.0}}, "shares_within_0.3_eV_of_the_valence_band_top_percent": {"O 2p": 52, "Ru 4d": 44, "the rest": 5}, "shares_within_0.3_eV_of_the_conduction_band_bottom_percent": {"Ru 4d": 47, "O 2p": 46, "the rest": 7}, "shares_of_the_highest_filled_state_percent": {"O 2p": 54, "Ru 4d": 42, "the rest": 4}, "shares_of_the_lowest_empty_state_percent": {"Ru 4d": 48, "O 2p": 43, "the rest": 9}}, "structure": {"cell": {"a": 10.292, "b": 6.605, "c": 6.384, "beta": 109.37}, "sites": [["Cs", "4i", 0.3848, 0, 0.1671], ["Rb", "4i", 0.1919, 0, 0.5867], ["Ru", "2a", 0, 0, 0], ["O", "8j", 0.1077, 0.2026, 0.1895]], "relaxed_in": "r²SCAN", "starting_structure": "a calculated one, made by putting other elements into a structure from the Materials Project or the Crystallography Open Database and relaxing it with the learned potential PET-OMat"}, "ground_state": {"method": "r²SCAN", "program": "our DFT code", "energy_above_hull_meV_per_atom": 0, "magnetic_order": "antiferromagnetic", "kind_of_order_is_decided_in_this_method": false}, "notes_on_the_results": {"notes": ["The highest energy at which Cs 5p holds most of the states is −8.14 eV, and the next band begins 2.55 eV above that. The highest energy at which Rb 4p holds most of the states is −11.19 eV, and the next band begins 1.85 eV above that.", "The remaining notes are on the crystal's structure and ground state.", "The magnetic order is undecided, since the lowest states are too close to rank with confidence.", "The gap depends on the order: in r²SCAN and on the same k-points, another state, with a net moment of 2.0 μB per formula unit, has a gap that is 0.11 eV narrower.", "Without a U, the gap in r²SCAN of a compound with moments on an open d shell can be several times too narrow.", "The ground state leaves out spin–orbit coupling, which is strong on Ru, and can change or remove the moments, and with them the order and any gap."]}, "run_times": {"this_property": ["Our DFT code, r²SCAN single point with density of states (18 atoms, 80 k-points, 560-point k-mesh for the density of states, spin-polarised): 4.8 min on 16 vCPUs (Intel Xeon)."]}}